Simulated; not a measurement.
{"material": "amorphous SiO₂/largely crystalline HfO₂ with an oxide layer of 50% B and 50% In", "family": "dipole layers between amorphous silica and largely crystalline hafnia", "design": {"dopant": "B", "codopant": "In", "share": 50}, "added_cations_1e14_per_cm2": {"B": 3.63, "In": 3.63}, "method": "Learned potentials made this structure. NEP89 quenched the two films, and PET-MAD relaxed them, and then, with every mass set to 25 u, melted the middle of the stack at 5000 K, held it at 3200 K for 4.5 ps, cooled it to 1400 K in 9 ps and then to 100 K, and relaxed it. r²SCAN at 500 eV (PAW, Γ point, dipole correction) then relaxed it for up to 12 steps, towards 0.12 eV/Å. Atoms tagged 0 stayed where the potentials put them, and those tagged 2 moved as one body. The undoped stacks' and crystalline oxides' values were calculated beforehand in the DFT code, with the same PAW files. A threshold shift is the vacuum step of a blank, which is the same stack with a layer of HfO₂, less this stack's.", "check_against_measurements": "This method missed its check: for six elements, differences between mean shifts were 0.32 V off, where 0.25 was allowed and predicting no change gives 0.44. That supports a large change's direction, and not its size. The other quantities are unchecked. No measured shift was compared for B. No measured shift was compared for In.", "limits": "There is no silicon channel, gate metal or fixed charge, and the layer was put at the interface by hand. The potentials have no explicit long-range electrostatics. PET-MAD's energies favour large dipoles more than r²SCAN's do, so it probably exaggerates differences between layers. The slab's free faces can set its gap. The melt's height is fixed by an assumed volume for each oxide, which the added thickness mostly repeats.", "note": "This is one small glass. Its step scatters from glass to glass by 0.6 to 1.2 V, depending on the layer, so only the mean of many is a prediction. A state's shares are as the DFT code divides it among the atoms, and another division would give other shares.", "zero_of_the_shifts": "The blank only adds HfO₂ to HfO₂, which should shift nothing, yet its vacuum step lies 0.26 ± 0.05 V from that of the stack with no layer, for an unknown cause. So the zero of these shifts is unsure by about that much, and those from the blank were mostly more negative than the measured ones. This layer's mean shift is negative from the blank and positive from the stack with no layer, so the calculation doesn't show which way it moves a threshold.", "threshold_shift_of_all_cells_V": {"mean": -0.071, "standard_error": 0.074, "cells": 126, "mean_from_the_stack_with_no_layer": 0.189}, "r2SCAN": {"vacuum_step_hafnia_less_silica_eV": -1.791, "slab_gap_eV": 3.44, "highest_filled_state_shares": {"O": 0.96, "Si": 0.01, "Hf": 0.02, "B": 0.01, "In": 0.01}, "lowest_empty_state_shares": {"O": 0.54, "Si": 0.0, "Hf": 0.12, "B": 0.02, "In": 0.31}, "threshold_shift_V": 0.402, "largest_force_left_eV_per_angstrom": 0.079, "dopants": {"B": {"effective_coordination_number": 2.97, "oxygen_bond_angstrom": 1.376, "share_of_its_oxygens_on_Si": 0.33, "share_of_its_oxygens_on_Hf": 0.5}, "In": {"effective_coordination_number": 4.47, "oxygen_bond_angstrom": 2.116, "share_of_its_oxygens_on_Si": 0.13, "share_of_its_oxygens_on_Hf": 0.8}}, "Si_O_Si_bridges": 41, "oxygens_on_one_Si": 14, "O_O_bonds": 0}, "structure_from_the_learned_potentials": {"cell_angstrom": [10.5, 10.5, 29.0], "elements": "O O O Si O O Si Si O O O O O O Si O O Si Si O O O Si O O Si Si Si Si O O O Si Si O O O O O O O O O Si O Si O O O O O O Si Si Si O Si O Si O Si O O Si O Si Si O O O O O O O Hf O O O Hf O O O Hf O O O O Hf Hf Hf O Hf Hf Hf O Hf Hf O Hf O Hf Hf O O O Hf Hf O O O O O Hf O O O Hf O O O Hf Hf O Hf O Hf Hf O O O O O O O O O Hf O O O O O O O B O In O O O O B In O O O O In O B O O In B", "tags": "00101011101100111000011000001111010101111000110011001100011111110000110021212221121112122211212111211121221221111212221222212111111222112222121211111111111111111111", "positions_angstrom": [[1.993, 1.491, 9.034], [4.124, 2.274, 7.637], [2.728, 0.329, 12.25], [9.264, 4.665, 6.112], [0.498, 0.567, 11.061], [5.684, 2.677, 5.605], [6.172, 10.192, 8.969], [3.015, 3.955, 11.535], [7.974, 10.074, 13.943], [8.797, 4.752, 7.667], [8.898, 9.664, 11.192], [0.85, 5.944, 10.073], [2.145, 7.383, 8.097], [10.11, 0.345, 8.789], [6.178, 4.997, 10.495], [9.436, 8.046, 13.267], [3.311, 3.515, 9.99], [0.971, 0.713, 8.026], [4.201, 2.12, 6.031], [4.209, 0.537, 5.669], [8.827, 8.846, 6.122], [7.409, 1.633, 12.16], [10.203, 9.944, 10.223], [0.707, 1.694, 6.743], [6.186, 9.282, 6.102], [2.077, 8.446, 6.864], [9.853, 7.606, 6.432], [4.667, 9.713, 6.49], [6.97, 2.229, 10.715], [7.027, 8.272, 12.307], [7.098, 5.6, 11.668], [6.82, 4.977, 9.034], [0.854, 7.152, 9.061], [8.22, 5.344, 12.798], [7.365, 2.613, 7.736], [3.672, 5.386, 12.028], [4.688, 10.034, 8.078], [5.087, 9.944, 12.579], [1.385, 6.801, 12.62], [0.563, 8.556, 10.001], [3.627, 2.891, 12.574], [10.065, 7.369, 8.058], [2.804, 2.816, 5.458], [7.881, 3.848, 8.654], [6.289, 1.088, 9.798], [7.563, 2.457, 13.56], [1.689, 9.894, 7.469], [1.978, 3.761, 7.735], [9.641, 5.635, 12.109], [4.974, 6.032, 10.234], [3.549, 8.567, 6.189], [7.71, 10.076, 8.125], [3.686, 10.137, 13.331], [0.695, 5.684, 11.694], [2.926, 2.761, 8.604], [8.186, 3.61, 5.439], [1.425, 3.113, 6.35], [5.935, 9.065, 10.103], [8.367, 9.104, 12.692], [3.874, 0.579, 14.689], [5.644, 8.721, 11.656], [8.371, 3.779, 13.159], [9.063, 4.024, 18.702], [1.17, 0.723, 12.485], [9.304, 6.249, 5.696], [7.235, 2.443, 6.114], [7.643, 9.903, 6.515], [7.726, 0.898, 5.823], [8.253, 3.01, 10.01], [1.443, 4.256, 11.783], [0.268, 4.088, 5.779], [0.856, 7.983, 5.88], [8.3, 4.592, 23.508], [7.478, 4.692, 16.127], [1.756, 2.839, 23.132], [0.518, 10.185, 13.543], [8.298, 1.093, 23.504], [0.284, 9.84, 21.747], [9.67, 8.089, 22.033], [4.309, 0.938, 19.925], [1.538, 1.06, 15.924], [0.282, 2.842, 21.745], [7.917, 0.062, 15.902], [1.011, 2.184, 13.119], [6.424, 4.752, 19.154], [3.007, 9.847, 21.549], [3.994, 8.131, 19.892], [1.756, 9.84, 23.134], [1.756, 6.339, 23.128], [7.007, 6.34, 23.136], [5.936, 6.451, 15.724], [3.152, 2.65, 19.373], [4.422, 8.092, 22.031], [2.713, 9.713, 19.467], [3.05, 8.092, 23.5], [0.783, 8.241, 13.835], [10.354, 8.307, 17.746], [3.783, 10.162, 17.732], [7.003, 2.839, 23.133], [9.742, 6.422, 18.031], [5.52, 0.74, 18.104], [8.309, 3.166, 17.041], [0.608, 1.091, 23.56], [2.033, 5.95, 17.471], [3.051, 4.589, 23.499], [9.67, 1.09, 22.033], [2.639, 9.62, 16.066], [5.859, 8.094, 23.561], [5.532, 2.839, 21.743], [2.873, 8.919, 14.048], [1.714, 1.08, 19.563], [1.441, 8.016, 19.378], [0.754, 1.303, 17.724], [3.009, 6.342, 21.545], [4.127, 4.567, 19.833], [5.535, 6.342, 21.746], [4.418, 1.089, 22.033], [0.609, 4.593, 23.558], [9.36, 1.255, 17.193], [8.258, 9.84, 21.55], [7.006, 9.84, 23.133], [9.668, 4.591, 22.033], [8.301, 8.09, 23.506], [4.186, 2.611, 14.381], [0.61, 8.088, 23.559], [2.713, 6.46, 19.418], [0.502, 4.746, 18.001], [6.888, 1.738, 16.978], [1.026, 8.256, 15.831], [4.446, 2.464, 17.925], [7.049, 10.182, 19.025], [8.257, 6.34, 21.55], [0.285, 6.34, 21.739], [5.858, 4.59, 23.558], [4.445, 7.634, 11.866], [1.328, 4.977, 19.782], [4.421, 4.59, 22.029], [5.856, 1.09, 23.559], [3.004, 2.836, 21.546], [3.049, 1.092, 23.509], [1.703, 3.056, 17.986], [8.254, 2.844, 21.549], [7.072, 7.808, 18.804], [5.537, 9.841, 21.74], [4.316, 6.378, 11.381], [3.752, 7.938, 16.434], [8.056, 5.961, 19.232], [6.112, 2.714, 14.202], [7.709, 6.047, 14.167], [8.959, 9.06, 16.584], [8.508, 1.921, 14.813], [5.159, 5.11, 19.02], [0.126, 2.275, 14.851], [9.125, 8.841, 19.329], [3.501, 4.137, 15.302], [5.889, 3.444, 10.928], [6.134, 9.847, 16.521], [5.687, 7.943, 17.225], [1.295, 9.836, 17.775], [7.763, 9.044, 19.102], [4.634, 6.098, 18.2], [10.221, 3.647, 16.313], [3.747, 5.886, 16.178], [7.047, 5.717, 15.335]]}, "structure_after_r2SCAN": {"cell_angstrom": [10.5, 10.5, 29.0], "elements": "O O O Si O O Si Si O O O O O O Si O O Si Si O O O Si O O Si Si Si Si O O O Si Si O O O O O O O O O Si O Si O O O O O O Si Si Si O Si O Si O Si O O Si O Si Si O O O O O O O Hf O O O Hf O O O Hf O O O O Hf Hf Hf O Hf Hf Hf O Hf Hf O Hf O Hf Hf O O O Hf Hf O O O O O Hf O O O Hf O O O Hf Hf O Hf O Hf Hf O O O O O O O O O Hf O O O O O O O B O In O O O O B In O O O O In O B O O In B", "tags": "00101011101100111000011000001111010101111000110011001100011111110000110021212221121112122211212111211121221221111212221222212111111222112222121211111111111111111111", "positions_angstrom": [[1.993, 1.491, 9.034], [4.124, 2.274, 7.637], [2.791, 0.128, 12.144], [9.264, 4.665, 6.112], [0.503, 0.583, 11.077], [5.684, 2.677, 5.605], [6.177, 10.148, 8.953], [3.084, 3.838, 11.516], [8.097, 9.849, 13.911], [8.797, 4.752, 7.667], [8.932, 9.607, 11.151], [0.871, 5.875, 9.989], [2.145, 7.383, 8.097], [10.11, 0.345, 8.789], [6.194, 4.908, 10.517], [9.532, 7.855, 13.094], [3.395, 3.502, 9.957], [0.971, 0.713, 8.026], [4.201, 2.12, 6.031], [4.209, 0.537, 5.669], [8.827, 8.846, 6.122], [7.473, 1.49, 12.105], [10.237, 9.942, 10.216], [0.707, 1.694, 6.743], [6.186, 9.282, 6.102], [2.077, 8.446, 6.864], [9.853, 7.606, 6.432], [4.667, 9.713, 6.49], [7.016, 2.149, 10.695], [7.104, 8.132, 12.215], [7.107, 5.509, 11.696], [6.828, 4.965, 9.055], [0.854, 7.152, 9.061], [8.295, 5.193, 12.742], [7.365, 2.613, 7.736], [3.716, 5.254, 12.096], [4.688, 10.034, 8.078], [5.181, 9.829, 12.494], [1.446, 6.594, 12.503], [0.605, 8.548, 10.009], [3.72, 2.715, 12.469], [10.065, 7.369, 8.058], [2.804, 2.816, 5.458], [7.881, 3.848, 8.654], [6.293, 1.025, 9.796], [7.618, 2.276, 13.527], [1.689, 9.894, 7.469], [1.978, 3.761, 7.735], [9.684, 5.406, 11.974], [4.952, 5.892, 10.259], [3.549, 8.567, 6.189], [7.71, 10.076, 8.125], [3.757, 9.931, 13.212], [0.732, 5.498, 11.576], [2.926, 2.761, 8.604], [8.186, 3.61, 5.439], [1.425, 3.113, 6.35], [5.968, 8.957, 10.031], [8.451, 8.943, 12.61], [3.921, 0.328, 14.606], [5.72, 8.591, 11.583], [8.352, 3.634, 13.126], [9.443, 3.751, 18.793], [1.266, 0.593, 12.471], [9.304, 6.249, 5.696], [7.235, 2.443, 6.114], [7.643, 9.903, 6.515], [7.726, 0.898, 5.823], [8.272, 2.978, 9.992], [1.488, 4.075, 11.681], [0.268, 4.088, 5.779], [0.856, 7.983, 5.88], [8.664, 4.131, 23.296], [7.621, 4.463, 15.99], [2.12, 2.378, 22.92], [0.604, 9.983, 13.438], [8.662, 0.632, 23.291], [0.648, 9.38, 21.534], [10.035, 7.629, 21.821], [4.59, 0.558, 19.743], [1.54, 0.582, 15.858], [0.646, 2.381, 21.532], [8.113, -0.149, 15.85], [1.271, 1.99, 13.268], [6.835, 4.239, 18.618], [3.371, 9.386, 21.336], [4.382, 7.709, 19.609], [2.121, 9.379, 22.922], [2.121, 5.878, 22.915], [7.371, 5.879, 22.923], [6.101, 6.252, 15.596], [3.225, 2.354, 19.184], [4.787, 7.631, 21.818], [3.009, 9.286, 19.296], [3.415, 7.631, 23.288], [0.868, 8.037, 13.692], [10.637, 7.883, 17.529], [4.001, 9.833, 17.56], [7.368, 2.378, 22.92], [10.011, 6.033, 17.872], [5.695, 0.456, 17.972], [8.372, 3.044, 17.12], [0.972, 0.63, 23.348], [2.234, 5.636, 17.31], [3.415, 4.128, 23.286], [10.034, 0.629, 21.82], [2.812, 9.32, 15.923], [6.224, 7.633, 23.348], [5.897, 2.378, 21.53], [2.979, 8.676, 13.902], [1.956, 0.656, 19.454], [1.795, 7.535, 19.276], [0.842, 0.774, 17.688], [3.373, 5.881, 21.332], [4.646, 4.077, 19.662], [5.899, 5.881, 21.534], [4.782, 0.628, 21.82], [0.974, 4.132, 23.346], [9.514, 1.161, 17.081], [8.622, 9.38, 21.337], [7.37, 9.379, 22.92], [10.033, 4.13, 21.821], [8.665, 7.629, 23.294], [4.222, 2.361, 14.279], [0.974, 7.627, 23.346], [3.103, 6.016, 19.199], [0.773, 4.34, 17.82], [7.068, 1.535, 16.963], [1.205, 7.897, 15.664], [4.502, 2.106, 17.716], [7.348, 9.825, 18.813], [8.621, 5.879, 21.338], [0.649, 5.879, 21.526], [6.223, 4.129, 23.345], [4.519, 7.515, 11.867], [1.995, 4.27, 19.508], [4.786, 4.129, 21.816], [6.221, 0.629, 23.346], [3.368, 2.375, 21.333], [3.414, 0.631, 23.296], [1.74, 2.524, 17.722], [8.619, 2.383, 21.336], [7.337, 7.444, 18.65], [5.901, 9.38, 21.527], [4.34, 6.251, 11.42], [3.924, 7.64, 16.349], [8.337, 5.641, 19.118], [6.153, 2.457, 14.179], [7.946, 5.934, 14.137], [9.306, 8.927, 16.501], [8.604, 1.706, 14.721], [5.522, 4.577, 18.697], [0.209, 2.04, 14.928], [9.416, 8.446, 19.13], [3.516, 3.874, 15.192], [5.934, 3.354, 10.938], [6.341, 9.578, 16.401], [5.847, 7.69, 17.178], [1.562, 9.367, 17.7], [8.052, 8.686, 18.919], [4.91, 5.595, 17.972], [10.255, 3.571, 16.204], [3.95, 5.64, 15.938], [7.227, 5.528, 15.242]]}, "run_times": ["melt and quench of 2 cells with the learned potential PET-MAD, 64 runs (164 atoms): 2,041 to 6,182 s each on 4 vCPUs (AMD EPYC, Intel Xeon).", "r²SCAN relaxation, 128 runs (164 atoms): 115 to 1,090 s each on 16 vCPUs (AMD EPYC, Intel Xeon).", "HSE06 single point, 4 runs (164 atoms): 442 to 849 s each on 16 vCPUs (AMD EPYC, Intel Xeon)."]}